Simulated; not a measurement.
{"formula": "LaGaSn2", "space_group": "P4/mmm", "property": "Bader charges", "method": {"name": "r²SCAN, with Bader's analysis of the density", "program": "our DFT code", "known_error": "In our tests on over 100 crystals, our DFT code's and VASP's mean charges of an element differed by 0.01 e in the median, and by about 0.3 e at most, in perchlorates, where our DFT code's match a calculation with all the electrons."}, "notes": ["A Bader charge is not an oxidation state: in a salt it's usually smaller, and in an alloy it also counts how the atoms share the space.", "Our own script averages the atoms' charges, and gives any maximum of the density on a bond between two like atoms of a non-metal or metalloid to those atoms.", "Electrons between the atoms, as in an electride, count as an atom's unless the density has a maximum there.", "The values leave out spin–orbit coupling.", "The remaining notes are on the crystal's structure and ground state.", "r²SCAN puts grey tin, the reference for Sn, about 0.1 eV per atom too far below white tin, the metal (against the real difference in Mehl et al., arXiv:2010.07168). So a metal's formation energy can be about 0.1 eV too high for each Sn atom, as our fit to measured intermetallics also finds, with a wide scatter. That changes its energy above the hull only where elemental Sn is a competing phase."], "values": {"mean_charges_e": {"La": 1.32, "Ga": -0.35, "Sn": -0.48}, "mean_basin_volumes_Å3": {"La": 22.6, "Ga": 23.2, "Sn": 28.7}}, "structure": {"cell": {"a": 4.616, "c": 4.845}, "sites": [["La", "1a", 0, 0, 0], ["Ga", "1c", 0.5, 0.5, 0], ["Sn", "2e", 0, 0.5, 0.5]], "relaxed_in": "r²SCAN", "starting_structure": "a calculated one from the Alexandria database"}, "ground_state": {"method": "r²SCAN", "program": "our DFT code", "energy_above_hull_meV_per_atom": 53, "magnetic_order": "none"}, "run_times": {"this_property": ["Our DFT code, r²SCAN single point with Bader charges (4 atoms, 2,016 k-points): 19 s on 4 vCPUs (AMD EPYC)."]}}